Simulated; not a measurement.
{"formula": "BeO", "space_group": "P4_2/mnm", "property": "Seebeck coefficient against doping and temperature", "of": {"carriers": "holes"}, "method": {"name": "Boltzmann equation at a constant relaxation time, on r²SCAN's bands with spin–orbit coupling", "program": "The DFT code and BoltzTraP2 26.3.1"}, "notes": ["BoltzTraP2 interpolated the bands from 153 k-points that symmetry leaves distinct, and misses further points near the edges by about 2 meV.", "Each mass is that of one parabolic band with as many holes and the same conductivity or Seebeck coefficient.", "The values without an axis are for grains of all orientations side by side.", "While one sign of carrier conducts, the coefficient depends on how the relaxation time changes with energy, and not on its length. The second set of values has scattering in proportion to the density of states, which in doped crystals missed measurements by more, nearly always falling short, and sometimes had the wrong sign.", "Doping only moves the Fermi level in the static crystal's bands, which is crude at 10²¹ per cm³. Phonon drag and polarons are left out, and whether the crystal can be so doped or so heated isn't calculated.", "The remaining notes are on the crystal's structure and ground state.", "A real form can lie above another if it is made at high pressure or temperature. DFT can also misrank two forms, as r²SCAN puts rutile above anatase, and hcp Co above bcc.", "The gap in r²SCAN is typically 20 to 30% too narrow, by our tests."], "caution": "Some of these results are doubtful; see the notes after them.", "values": {"net_doping_per_cm3": [1e+18, 1e+19, 1e+20, 1e+21], "seebeck_coefficient_microvolt_per_K": {"300 K": [644, 446, 253, 101], "600 K": [742, 544, 348, 166], "900 K": [798, 600, 403, 213]}, "seebeck_coefficient_with_scattering_by_density_of_states_microvolt_per_K": {"300 K": [603, 405, 214, 63], "600 K": [689, 491, 295, 118], "900 K": [739, 541, 344, 157]}, "seebeck_coefficient_by_axis_microvolt_per_K": {"a": {"300 K": [642, 444, 252, 103], "600 K": [742, 544, 348, 165], "900 K": [796, 597, 400, 209]}, "c": {"300 K": [650, 452, 257, 94], "600 K": [744, 546, 349, 170], "900 K": [809, 611, 414, 227]}}, "conductivity_over_relaxation_time_1e18_per_ohm_m_s": {"300 K": [0.017, 0.17, 1.6, 17], "600 K": [0.016, 0.16, 1.6, 16], "900 K": [0.016, 0.16, 1.6, 16]}, "conductivity_over_relaxation_time_by_axis_1e18_per_ohm_m_s": {"a": {"300 K": [0.02, 0.2, 2.0, 20], "600 K": [0.02, 0.2, 2.0, 20], "900 K": [0.019, 0.19, 1.9, 19]}, "c": {"300 K": [0.0096, 0.096, 0.96, 9.5], "600 K": [0.0096, 0.096, 0.96, 9.6], "900 K": [0.0097, 0.097, 0.97, 9.7]}}, "fermi_level_below_the_valence_band_top_eV": {"300 K": [-0.13, -0.07, -0.01, 0.1], "600 K": [-0.32, -0.2, -0.07, 0.08], "900 K": [-0.52, -0.35, -0.16, 0.04]}, "conductivity_mass_in_electron_masses": {"300 K": [1.7, 1.7, 1.7, 1.7], "600 K": [1.7, 1.7, 1.7, 1.7], "900 K": [1.8, 1.8, 1.8, 1.8]}, "seebeck_mass_in_electron_masses": {"300 K": [3.2, 3.2, 3.2, 3.6], "600 K": [3.4, 3.4, 3.5, 3.5], "900 K": [3.5, 3.5, 3.5, 3.6]}, "highest_power_factor_over_relaxation_time_1e10_W_per_m_K2_s": {"300 K": 17, "600 K": 45, "900 K": 72}, "doping_at_that_power_factor_per_cm3": {"300 K": 1e+21, "600 K": 1e+21, "900 K": 1e+21}, "seebeck_coefficient_at_that_power_factor_microvolt_per_K": {"300 K": 101, "600 K": 166, "900 K": 213}, "gap_of_these_bands_eV": 8.08}, "structure": {"cell": {"a": 4.604, "c": 2.683}, "sites": [["Be", "4f", 0.1733, 0.1733, 0], ["O", "4g", 0.1889, 0.8111, 0]], "relaxed_in": "r²SCAN", "starting_structure": "a calculated one from the Materials Project"}, "ground_state": {"method": "r²SCAN", "program": "dft", "energy_above_hull_meV_per_atom": 15, "magnetic_order": "none"}, "notes_on_the_results": {"notes": ["The bands have a gap of 8.08 eV, against a gap of 8.09 eV without spin–orbit coupling.", "Within 0.3 eV of their top, the valence bands have maxima at a point near k = (0.07, 0.07, 0) (4 valleys), at Γ (one valley, 0.07 eV lower) and at Γ (one valley, 0.09 eV lower). Here k is in the reciprocal axes of the conventional cell. Valleys with a barrier of under 15 meV between them count as one.", "The highest power factor is sought among the dopings of 10¹⁷ to 10²¹ per cm³ that give the coefficient the carriers' own sign, and leave the Fermi level within 0.5 eV of the gap. At 300, 600 and 900 K it is still rising at one of those limits.", "The remaining notes are on the crystal's structure and ground state.", "The crystal lies 15 meV per atom above another structure of this formula, a measured one (COD 9008861) in space group P6_3mc."], "on_the_method": {"known_error": "In our only tests with gaps over 1 eV in r²SCAN, on three oxides and TiCoSb, whose gaps reach 2.2 eV, it fell short of all 14 measured coefficients, typically by a third."}}, "run_times": {"this_property": ["r²SCAN+SOC single point with band energies (8 atoms, 160 k-points, bands at 80 k-points): 6 s on 16 vCPUs (AMD EPYC).", "r²SCAN+SOC single point with band energies, 2 runs (8 atoms, 160 k-points): 7 s (bands at 37 k-points) and 9 s (bands at 56 k-points) on 4 vCPUs (AMD EPYC).", "BoltzTraP2, band interpolation and Boltzmann transport (8 atoms, 7 bands, 153 irreducible k-points): 7 s on 4 vCPUs (AMD EPYC).", "BoltzTraP2, band interpolation and search for valleys (8 atoms, 7 bands, 153 irreducible k-points): 4 s on 4 vCPUs (AMD EPYC).", "Together these used 3.4 vCPU-minutes."]}}